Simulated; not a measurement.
{"formula": "Mg(NO3)2·2H2O", "space_group": "P2_1/c", "property": "dielectric response", "method": {"name": "r²SCAN perturbation theory for the field, and r²SCAN+rVV10 finite displacements for the vibrations, at 0 K", "program": "dft"}, "notes": ["Harmonic stretches of bonds to H lie several per cent above the real ones.", "Any group that turns in the real crystal, and would add to the static permittivity, is held here in one orientation.", "The indices and the reflectance, at normal incidence, hold well below the gap and above the vibrations, and the polarisability is by Clausius and Mossotti's relation. A single permittivity is a mean over directions, and the single index and the reflectance follow from the mean electronic permittivity. The principal indices are listed lowest first, and the birefringence is their spread.", "Tensors have x along a and y in the plane of a and b, and a Born tensor is that of the atom at its site's listed position, with a row for each direction of the field. An element's sites are numbered in the structure's order.", "The listed frequencies are harmonic, at Γ and transverse, with each degenerate set given once. Stability away from Γ wasn't calculated.", "The remaining notes are on the crystal's structure and ground state.", "The gap in r²SCAN+rVV10 is typically 20 to 30% too narrow, by our tests."], "structure": {"cell": {"a": 5.682, "b": 5.862, "c": 8.504, "beta": 91.21}, "sites": [["Mg", "2a", 0, 0, 0], ["N", "4e", 0.2508, 0.1543, 0.3025], ["H", "4e", 0.3261, 0.7003, 0.0971], ["H", "4e", 0.3963, 0.7009, 0.4384], ["O", "4e", 0.0605, 0.1144, 0.2311], ["O", "4e", 0.2592, 0.7409, 0.4988], ["O", "4e", 0.2481, 0.2314, 0.9275], ["O", "4e", 0.4413, 0.0825, 0.2537]], "relaxed_in": "r²SCAN+rVV10", "starting_structure": "a calculated one from the Materials Project"}, "values": {"static_permittivity": 4.86, "electronic_permittivity": 2.36, "ionic_permittivity": 2.5, "refractive_index": 1.53, "principal_refractive_indices": [1.448, 1.541, 1.611], "birefringence": 0.163, "reflectance_below_the_gap": 0.045, "electronic_polarisability_Å3_per_formula_unit": 10.5, "static_permittivity_tensor": [[5.47, 0, -0.24], [0, 4.0, 0], [-0.24, 0, 5.11]], "electronic_permittivity_tensor": [[2.58, 0, 0.06], [0, 2.1, 0], [0.06, 0, 2.39]], "born_charges_e": [{"site": "Mg", "mean": 2.24, "tensor": [[2.17, 0.17, 0.36], [0.27, 2.18, 0.14], [-0.32, -0.23, 2.39]]}, {"site": "N", "mean": 1.99, "tensor": [[2.99, -0.33, 0.11], [-0.12, 0.96, 1.05], [0.3, 1.09, 2.04]]}, {"site": "H1", "mean": 0.55, "tensor": [[0.6, -0.15, 0.26], [-0.06, 0.43, -0.05], [0.19, -0.03, 0.61]]}, {"site": "H2", "mean": 0.54, "tensor": [[0.53, -0.1, -0.2], [0.03, 0.45, -0.04], [-0.05, 0.12, 0.64]]}, {"site": "O1", "mean": -1.08, "tensor": [[-1.62, -0.21, -0.67], [-0.23, -0.52, -0.36], [-0.57, -0.31, -1.11]]}, {"site": "O2", "mean": -0.98, "tensor": [[-0.96, -0.17, -0.07], [-0.13, -0.94, 0.04], [-0.01, -0.08, -1.05]]}, {"site": "O3", "mean": -1.08, "tensor": [[-0.84, -0.18, 0.04], [-0.17, -0.92, 0.68], [0.11, 0.77, -1.49]]}, {"site": "O4", "mean": -1.06, "tensor": [[-1.79, 0.29, 0.34], [0.24, -0.55, -0.26], [0.2, -0.25, -0.83]]}], "infrared_active_frequencies_cm-1": [106, 109, 125, 134, 140, 146, 163, 173, 188, 192, 201, 210, 227, 232, 245, 315, 320, 340, 358, 385, 413, 482, 485, 615, 624, 671, 694, 736, 742, 765, 768, 811, 813, 1108, 1108, 1378, 1413, 1421, 1458, 1657, 1661, 3589, 3593, 3673, 3682], "permittivity_that_each_adds": [0.01, 0.11, 0.01, 0.05, 0.37, 0.02, 0.18, 0.01, 0.04, 0.01, 0.04, 0.01, 0.13, 0.04, 0.03, 0.02, 0.14, 0.11, 0.3, 0.17, 0.01, 0.05, 0.02, 0.02, 0.21, 0.09, 0.02, 0.0, 0.0, 0.0, 0.0, 0.01, 0.0, 0.0, 0.0, 0.13, 0.08, 0.02, 0.0, 0.02, 0.0, 0.01, 0.0, 0.01, 0.0], "other_optical_frequencies_cm-1": [66, 108, 108, 127, 129, 149, 151, 166, 184, 188, 207, 213, 217, 250, 254, 259, 355, 357, 389, 400, 651, 654, 699, 714, 737, 738, 762, 764, 813, 817, 1105, 1107, 1380, 1398, 1456, 1464, 1651, 1653, 3585, 3590, 3667, 3675], "highest_polar_longitudinal_frequency_cm-1": 3693}, "ground_state": {"method": "r²SCAN+rVV10", "program": "dft", "energy_above_hull_meV_per_atom": 0, "magnetic_order": "none"}, "notes_on_the_results": {"notes": ["Light that passes straight through the layers has indices of 1.448 and 1.545, which differ by 0.097.", "For a field straight across the layers the static permittivity is 5.46. Of the 2.50 that the ions add to the mean permittivity, 0.37 comes from the vibration at 140 cm⁻¹ (kinetic energy 69% O, 18% Mg and 10% H), 0.30 from that at 358 cm⁻¹ (57% H, 24% Mg and 19% O) and 0.21 from that at 624 cm⁻¹ (89% H). The lowest vibration that adds 0.1 or more is at 109 cm⁻¹ (74% O and 16% Mg), and adds 0.11. The polar vibrations' mean frequency, weighted by what each adds and taken over inverse squares, is 216 cm⁻¹.", "The lowest optical vibration's kinetic energy is 81% O and 16% N, and the highest one's 93% H.", "The structure's symmetry forbids piezoelectricity."], "on_the_method": {"known_error": "In our tests against measurements, in r²SCAN, electronic permittivities of main-group and closed-shell compounds were typically 4% too high (65 crystals), and static ones under 20 were 4% off (85, mostly measured at room temperature), but no tested crystal was molecular or hydrogen-bonded."}}, "run_times": {"this_property": ["r²SCAN+rVV10 finite-difference Γ-point phonons with their ground state (30 atoms, 36 k-points): 3.9 min on 16 vCPUs (AMD EPYC).", "r²SCAN DFPT permittivity and Born charges with their ground state (30 atoms, 36 k-points, further k-points of its own for the field's response): 15 s on 16 vCPUs (AMD EPYC).", "Together these used 66 vCPU-minutes."]}}